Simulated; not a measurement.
{"formula": "NaMnCl4", "space_group": "C2/c", "property": "magnetic ground state among collinear orders", "method": {"name": "r²SCAN+U+rVV10 (U = 1.7 eV on Mn)", "program": "dft", "known_error": "On oxides and halides with a U in our tests, it told rightly whether a magnet has a net moment or is an antiferromagnet in 158 of 184, missed measured ordered moments by 0.3 μB on average, and gave an order to 10 of 11 that really have none. Its competing phases and elements may have used any of our builds. Put on one zero, their energies agreed within 0.13 meV per atom in nine of ten, but about one magnetic run in fifty ended in another state."}, "notes": ["The moments are spins alone, and a site's is that within a sphere whose radius is about 0.4 of its atom's shortest bond.", "A label such as Cl1 counts that element's sites, in the structure's order.", "In our tests on five chlorides and bromides, the gap in r²SCAN with a U was up to 1.5 eV too narrow."], "caution": "Some of these results are doubtful; see the notes after them.", "values": {"magnetic_order": "antiferromagnetic", "kind_of_order_is_decided_in_this_method": true, "net_moment_μB_per_formula_unit": 0.0, "site_moments_μB": {"Mn": [3.77, -3.77], "Cl1": [0.04, -0.04], "Cl2": [0.07, -0.07]}, "list_of_orders": [{"order": "the ground state's order (spins opposed in all of the Mn–Mn pairs at 3.74 Å and all at 6.68 Å)", "energy_meV_per_magnetic_atom": -5.8}, {"order": "spins opposed in all of the Mn–Mn pairs at 3.74 Å and half at 6.68 Å", "energy_meV_per_magnetic_atom": -5.6}, {"order": "spins opposed in all of the Mn–Mn pairs at 3.74 Å and none at 6.68 Å", "energy_meV_per_magnetic_atom": -5.5}, {"order": "spins opposed in half of the Mn–Mn pairs at 3.74 Å and none at 6.68 Å", "energy_meV_per_magnetic_atom": -1.5}, {"order": "parallel spins", "energy_meV_per_magnetic_atom": 0}]}, "structure": {"cell": {"a": 15.344, "b": 3.746, "c": 11.657, "beta": 122.59}, "sites": [["Na", "4e", 0, 0.2426, 0.25], ["Mn", "4c", 0.25, 0.25, 0], ["Cl", "8f", 0.0849, 0.2557, 0.955], ["Cl", "8f", 0.2033, 0.1727, 0.3323]], "relaxed_in": "r²SCAN+U+rVV10 (U = 1.7 eV on Mn)", "starting_structure": "a calculated one from the Alexandria database"}, "ground_state": {"method": "r²SCAN+U+rVV10", "program": "dft", "energy_above_hull_meV_per_atom": 7}, "notes_on_the_results": {"notes": ["By their coarse meshes of k-points, the list's energies can be several meV off.", "Learned potentials relaxed some other structures of this formula and put them higher, and DFT didn't calculate them, so one may still be lower.", "Spins are opposed in all of the Mn–Mn pairs at 3.75 Å. The spins form alternating (111) layers, 3.2 Å apart.", "This is the lowest state found from 15 collinear starts. The list's distances and energies, per Mn, are from rougher runs with fewer k-points, on the structure relaxed from parallel spins. With the two compared states relaxed and with the full k-points, this state lies 6.4 meV per Mn below parallel spins. The list leaves out further states, from −1.3 up.", "The electrons with a U may settle in several states, and this is the lowest that a search found in this cell."]}}